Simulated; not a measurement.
{"title": "The resistivity that dilute Cu adds to Ni2Al3", "method": "Plane-wave PAW DFT in our DFT code, at 570 eV with a Fermi–Dirac smearing of 0.1 eV. In a small cell of 90 sites, r²SCAN relaxed each defect from one or more shaken starts with no symmetry, and the lowest end was searched for lower electronic and magnetic states in each functional but LAK, which is run without spin, and only where r²SCAN finds no moment. A moment that gains under 0.01 eV is dropped. That form, and up to two within 0.2 eV of it, were then relaxed with their symmetry held in a large cell of 180 sites at the crystal's own lattice, which chose between them. The resistivity is that of a lone defect in the infinite metal, to all orders in the large cell's self-consistent potential (on 3×3×3 k-points), and is averaged over its equivalent sites and orientations. One at.% is one defect for each 100 of the crystal's atoms. Between the sites, a separate search in that small cell began from the host's own relaxed interstitials, with the guest in the place of a neighbouring host atom. Up to five of its lowest new ends were further starts, and were ranked in the large cell too. One is taken if it's lower by about 0.02 eV or more. PBEsol, RPBE and LAK take the same structure, scaled to their own volume of the crystal. It's the cold, dilute limit, with no phonons, clusters or Kondo effect, and with no spin–orbit coupling unless that is named.", "our tests": "In our r²SCAN tests on about ten symmetric defects in six good metals, a denser mesh or a smearing of 0.04 eV changed the resistivity by at most 2%, and a cell of half the size by at most 4% (or 5% for one very weak scatterer). On 28 impurities' places, about twice as many fresh starts of the same kinds found nothing lower by more than about 0.01 eV, but other kinds of start often did. The functionals' spread is no bound on the error. Every guest between the sites also had a separate search, which began with it in a host atom's place. That found a lower form for about one in twelve, all in compounds, and their records give that form or tell of it. About half of all the guests between the sites also had a wider search in VASP, which led to a form lower than ours for about 4% of them, so some of the rest probably have one too. Where H, B, C, N, O, F, P, S, Cl or Ar stands for a host atom, it was also searched from farther off that site. That found a lower form or pair at about one site in five, as their records say. Other guests had that search only in a few roomy hosts. About 600 of the searched sites also had a wider search in VASP, which led to a still lower form or pair at about 4% of them, so some of the rest probably have one too.", "lab check": "This method passed its lab check on elemental metals. The main method differed from the measured residual resistivities of 67 solutes and vacancies, in 12 elemental metals, by 30% on average, where our limit for passing is 35%. The 6 vacancies were off by a factor of 1.6 on average (5 too high), and the 12 solutes in cobalt by a factor of 1.6 on average (11 too low). The worst was a magnetic solute, too low by a factor of 4.9 in r²SCAN, but within a quarter in three other functionals. The main method differed from 6 less certain values, among them Ru's only two, by a factor of 2.3 on average. We found no measurement for Rh, Ir or a compound.", "host": {"formula": "Ni2Al3", "structure": "D513", "space group": "P-3m1 (164)", "a, b and c in r²SCAN, Å": [4.006, 4.006, 4.866]}, "defects": [{"defect": "Cu between the sites", "the added resistivity in the dilute limit, in µΩ·cm per at.%, as a mean over directions": {"r²SCAN": 3.32, "PBEsol": 3.05, "RPBE": 2.98, "LAK": 2.95}, "the methods' range, as % of their mean": 12, "that resistivity along each axis, in r²SCAN": {"a": 2.93, "c": 4.1}, "that resistivity from the small cell, in r²SCAN": {"relaxed": 3.36}, "the relaxed defect, in r²SCAN": {"nearest atoms' distances from it, Å (and those of their sites in the perfect crystal)": ["6 Al at 2.51 (2.42)", "2 Al at 2.58 (2.43)", "6 Ni at 2.85 (2.88)"], "largest move of a host atom, Å": 0.14, "swelling of the crystal at a fixed number of sites, Å³, from the stress": 4.2, "Bader charge, e": -1.04, "host atoms' median Bader charges, e": {"Ni": -2.75}}, "search": {"starts": 2, "of which ended in this form": 1, "next lowest ends, in r²SCAN": [{"eV higher, in the large cell": 0.14, "nearest atoms": {"Al": 8, "Ni": 4}, "shortest distance, Å": 2.47}]}}, {"defect": "Cu on the Al site 1a", "the added resistivity in the dilute limit, in µΩ·cm per at.%, as a mean over directions": {"r²SCAN": 6.58, "PBEsol": 5.89, "RPBE": 5.89, "LAK": 7.01}, "the methods' range, as % of their mean": 18, "that resistivity along each axis, in r²SCAN": {"a": 5.42, "c": 8.9}, "that resistivity from the small cell, in r²SCAN": {"relaxed": 6.71, "with the host's atoms left on their sites": 9.18}, "the relaxed defect, in r²SCAN": {"nearest atoms' distances from it, Å (and those of their sites in the perfect crystal)": ["6 Ni at 2.44 (2.42)", "6 Al at 2.82 (2.88)"], "largest move of a host atom, Å": 0.06, "swelling of the crystal at a fixed number of sites, Å³, from the stress": -1.6, "Bader charge, e": -0.14, "host atoms' median Bader charges, e": {"Ni": -2.74}}, "search": {"starts": 1}}, {"defect": "Cu on the Al site 2d", "the added resistivity in the dilute limit, in µΩ·cm per at.%, as a mean over directions": {"r²SCAN": 5.64, "PBEsol": 5.05, "RPBE": 5.05, "LAK": 5.99}, "the methods' range, as % of their mean": 17, "that resistivity along each axis, in r²SCAN": {"a": 4.13, "c": 8.68}, "that resistivity from the small cell, in r²SCAN": {"relaxed": 5.71, "with the host's atoms left on their sites": 11.8}, "the relaxed defect, in r²SCAN": {"nearest atoms' distances from it, Å (and those of their sites in the perfect crystal)": ["1 Ni at 2.45 (2.44)", "1 Ni at 2.50 (2.42)", "3 Ni at 2.57 (2.53)", "3 Al at 2.60 (2.72)", "3 Al at 2.80 (2.89)"], "largest move of a host atom, Å": 0.12, "swelling of the crystal at a fixed number of sites, Å³, from the stress": -2.2, "Bader charge, e": -0.38, "host atoms' median Bader charges, e": {"Ni": -2.74}}, "search": {"starts": 1}}, {"defect": "Cu on the Ni site", "the added resistivity in the dilute limit, in µΩ·cm per at.%, as a mean over directions": {"r²SCAN": 1.13, "PBEsol": 1.06, "RPBE": 1.11, "LAK": 1.08}, "the methods' range, as % of their mean": 6, "that resistivity along each axis, in r²SCAN": {"a": 0.87, "c": 1.65}, "that resistivity from the small cell, in r²SCAN": {"relaxed": 1.13, "with the host's atoms left on their sites": 1.44}, "the relaxed defect, in r²SCAN": {"nearest atoms' distances from it, Å (and those of their sites in the perfect crystal)": ["1 Al at 2.46 (2.43)", "3 Al at 2.47 (2.42)", "1 Al at 2.47 (2.44)", "3 Al at 2.57 (2.52)", "3 Ni at 2.70 (2.72)"], "largest move of a host atom, Å": 0.06, "swelling of the crystal at a fixed number of sites, Å³, from the stress": 2.3, "Bader charge, e": -2.04, "host atoms' median Bader charges, e": {"Ni": -2.75}}, "search": {"starts": 1}}], "where it sits": {"about": "Each place's energy over the lowest one's, in eV, with any host atom that it replaces returned to the crystal. Vibrations are left out, and this doesn't say how much dissolves. The energies depend on the host's chemical potentials, and are given at the two outer bounds, where one of its own point defects costs nothing. A compound that forms a second phase first can stop an eV or more short of either. A functional is left out if those defects lack it, or if in it they would form by themselves. A place that is lowest at both bounds is lowest at any composition, and otherwise these don't settle it.", "at the bound that is rich in Ni": {"between the sites": {"r²SCAN": 0.0, "PBEsol": 0.0, "RPBE": 0.0}, "on the Al site 1a": {"r²SCAN": 0.89, "PBEsol": 0.93, "RPBE": 0.75}, "on the Al site 2d": {"r²SCAN": 0.75, "PBEsol": 0.76, "RPBE": 0.59}, "on the Ni site": {"r²SCAN": 0.13, "PBEsol": 0.13, "RPBE": 0.14}}, "at the bound that is rich in Al": {"between the sites": {"r²SCAN": 0.85, "PBEsol": 0.78, "RPBE": 0.75}, "on the Al site 1a": {"r²SCAN": 2.39, "PBEsol": 2.33, "RPBE": 2.09}, "on the Al site 2d": {"r²SCAN": 2.26, "PBEsol": 2.15, "RPBE": 1.93}, "on the Ni site": {"r²SCAN": 0.0, "PBEsol": 0.0, "RPBE": 0.0}}, "halfway between those": {"between the sites": {"r²SCAN": 0.36, "PBEsol": 0.32, "RPBE": 0.3}, "on the Al site 1a": {"r²SCAN": 1.57, "PBEsol": 1.56, "RPBE": 1.35}, "on the Al site 2d": {"r²SCAN": 1.44, "PBEsol": 1.39, "RPBE": 1.19}, "on the Ni site": {"r²SCAN": 0.0, "PBEsol": 0.0, "RPBE": 0.0}}}, "series": ["The resistivity of Cu between the sites in conductors for wiring", "The resistivity of foreign atoms between the sites of Ni2Al3", "The resistivity of Cu in place of an atom in conductors for wiring", "The resistivity of foreign atoms on the Al site 1a of Ni2Al3", "The resistivity of foreign atoms on the Al site 2d of Ni2Al3", "The resistivity of foreign atoms on the Ni site of Ni2Al3"], "structures, in r²SCAN": {"crystal": {"primitive vectors, Å": [[4.0062, 0.0, 0.0], [-2.0031, 3.4695, 0.0], [0.0, 0.0, 4.866]], "atoms, Å": ["Al 0 0 0", "Al 0 2.313 3.1547", "Al 2.0031 1.1565 1.7113", "Ni 0 2.313 0.7111", "Ni 2.0031 1.1565 4.1549"], "supercell, in primitive vectors": [[0, 0, 3], [2, 4, 1], [-2, 2, -1]]}, "Cu between the sites": {"place in the crystal, Å": [0.0, 0.0, 2.433], "nearest atoms, from there": ["Cu 0 0 0", "Al 0 2.396 0.742", "Al 2.075 1.198 -0.742", "Al 2.075 -1.198 0.742", "Al -2.075 -1.198 0.742", "Al 0 -2.396 -0.742", "Al -2.075 1.198 -0.742", "Al 0 0 -2.577", "Al 0 0 2.577", "Ni 0 2.277 -1.709", "Ni 1.972 1.138 1.709", "Ni 1.972 -1.138 -1.709", "Ni -1.972 -1.138 -1.709", "Ni 0 -2.277 1.709", "Ni -1.972 1.138 1.709", "Ni 0 2.325 3.16", "Ni 2.013 1.162 -3.16", "Ni 2.013 -1.162 3.16", "Ni -2.013 -1.162 3.16", "Ni 0 -2.325 -3.16", "Ni -2.013 1.162 -3.16"]}, "Cu on the Al site 1a": {"place in the crystal, Å": [0.0, 0.0, 0.0], "nearest atoms, from there": ["Cu 0 0 0", "Ni 0 2.328 0.719", "Ni 2.016 1.164 -0.719", "Ni 2.016 -1.164 0.719", "Ni -2.016 -1.164 0.719", "Ni 0 -2.328 -0.719", "Ni -2.016 1.164 -0.719", "Al 1.954 1.128 1.691", "Al 0 2.256 -1.691", "Al 1.954 -1.128 -1.691", "Al 0 -2.256 1.691", "Al -1.954 -1.128 -1.691", "Al -1.954 1.128 1.691", "Al 0 2.324 3.159", "Al 2.013 1.162 -3.159", "Al 2.013 -1.162 3.159", "Al -2.013 -1.162 3.159", "Al 0 -2.324 -3.159", "Al -2.013 1.162 -3.159", "Al 4.006 0 0", "Al 2.003 3.469 0", "Al -2.003 3.469 0", "Al 2.003 -3.469 0", "Al -2.003 -3.469 0", "Al -4.006 0 0"]}, "Cu on the Al site 2d": {"place in the crystal, Å": [0.0, 2.313, 3.155], "nearest atoms, from there": ["Cu 0 0 -0.019", "Ni 0 0 2.433", "Ni 0 0 -2.523", "Ni 2.039 -1.177 1.02", "Ni 0 2.354 1.02", "Ni -2.039 -1.177 1.02", "Al 1.905 -1.1 -1.407", "Al 0 2.2 -1.407", "Al -1.905 -1.1 -1.407", "Al 1.97 1.137 1.622", "Al 0 -2.274 1.622", "Al -1.97 1.137 1.622", "Al 2.005 1.158 -3.175", "Al 0 -2.315 -3.175", "Al -2.005 1.158 -3.175", "Al 4.006 -0.017 -0.006", "Al 1.988 3.478 -0.006", "Al -1.988 3.478 -0.006", "Al 2.018 -3.461 -0.006", "Al -2.018 -3.461 -0.006", "Al -4.006 -0.017 -0.006", "Al 1.993 -1.151 3.424", "Al 0 2.301 3.424", "Al -1.993 -1.151 3.424", "Ni 2.009 -1.16 -3.865", "Ni 0 2.319 -3.865", "Ni -2.009 -1.16 -3.865"]}, "Cu on the Ni site": {"place in the crystal, Å": [0.0, 2.313, 0.711], "nearest atoms, from there": ["Cu 0 0 0.004", "Al 0 0 -2.453", "Al 2.034 1.175 -0.764", "Al 0 -2.349 -0.764", "Al -2.034 1.175 -0.764", "Al 0 0 2.477", "Al 2.052 -1.184 1.012", "Al 0 2.369 1.012", "Al -2.052 -1.184 1.012", "Ni 1.993 -1.151 -1.412", "Ni 0 2.302 -1.412", "Ni -1.993 -1.151 -1.412", "Ni 4.005 0 0", "Ni 2.002 3.468 0", "Ni -2.002 3.468 0", "Ni 2.002 -3.468 0", "Ni -2.002 -3.468 0", "Ni -4.005 0 0", "Ni 2.002 -1.156 3.44", "Ni 0 2.312 3.44", "Ni -2.002 -1.156 3.44", "Al 2.007 -1.158 -3.865", "Al 0 2.317 -3.865", "Al -2.007 -1.158 -3.865", "Al 4.01 -2.315 -0.721", "Al 0 4.63 -0.721", "Al -4.01 -2.315 -0.721"]}}, "run_times": ["r²SCAN relaxation of the perfect crystal in our DFT code (5 atoms): 13 s on 8 vCPUs (AMD EPYC).", "r²SCAN relaxations from several starts, without symmetry, in our DFT code, 5 runs (90 to 91 atoms): 393 to 698 s each on 16 vCPUs (AMD EPYC, Intel Xeon 6975P-C).", "r²SCAN relaxation in our DFT code, 5 runs (180 to 181 atoms): 73 to 251 s each on 16 vCPUs (AMD EPYC, AMD EPYC 9755, Intel Xeon).", "r²SCAN search for lower electronic states in our DFT code, 4 runs (90 to 91 atoms): 372 to 531 s each on 16 vCPUs (AMD EPYC 9755, Intel Xeon 6975P-C, Intel Xeon Platinum 8559C).", "PBEsol stresses of the perfect crystal, for its volume, in our DFT code (5 atoms): 15 s on 8 vCPUs (AMD EPYC).", "PBEsol search for lower electronic states in our DFT code, 4 runs (90 to 91 atoms): 117 to 214 s each on 16 vCPUs (AMD EPYC, Intel Xeon 6975P-C).", "RPBE stresses of the perfect crystal, for its volume, in our DFT code (5 atoms): 14 s on 8 vCPUs (AMD EPYC).", "RPBE search for lower electronic states in our DFT code, 4 runs (90 to 91 atoms): 176 to 244 s each on 16 vCPUs (Intel Xeon, Intel Xeon 6975P-C).", "r²SCAN residual resistivity in our DFT code, 11 runs (90 to 181 atoms): 60 to 369 s each on 16 vCPUs (AMD EPYC, AMD EPYC 9755, Intel Xeon, Intel Xeon 6975P-C).", "PBEsol residual resistivity in our DFT code, 4 runs (180 to 181 atoms): 117 to 250 s each on 16 vCPUs (AMD EPYC, AMD EPYC 9755, AMD EPYC 9R45, Intel Xeon).", "RPBE residual resistivity in our DFT code, 4 runs (180 to 181 atoms): 134 to 290 s each on 16 vCPUs (AMD EPYC, Intel Xeon, Intel Xeon 6975P-C).", "LAK stresses of the perfect crystal, for its volume, in our DFT code (5 atoms): 19 s on 8 vCPUs (AMD EPYC).", "LAK residual resistivity in our DFT code, 4 runs (180 to 181 atoms): 146 to 337 s each on 16 vCPUs (AMD EPYC, Intel Xeon 6975P-C).", "r²SCAN single point on the perfect supercell in our DFT code, 2 runs (90 to 180 atoms): 17 to 19 s each on 16 vCPUs (AMD EPYC).", "PBEsol single point on the perfect supercell in our DFT code (180 atoms): 18 s on 16 vCPUs (AMD EPYC).", "RPBE single point on the perfect supercell in our DFT code (180 atoms): 15 s on 16 vCPUs (AMD EPYC).", "r²SCAN stresses of the perfect crystal, for its volume, in our DFT code (5 atoms): 42 s on 8 vCPUs (Intel Xeon)."]}